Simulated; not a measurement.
{"formula": "Sr6Rh5O15", "space_group": "R32", "property": "magnetic ordering temperature, exchange couplings and magnons", "method": {"name": "r²SCAN linear response, with a classical Monte Carlo", "program": "The DFT code and UppASD 6.0.2", "known_error": "On insulators it came within a fifth of the measured ordering temperature for 10 of 16 in our first test, but within a quarter for only 3 of 11 in a second, where it gave 0.5 to 5 times the measured one."}, "notes": ["The spins are turned slightly, with all the electrons free to relax, and the energy is mapped on E = −Σ J e·e over pairs of unit vectors, so a positive J favours parallel spins.", "The response is on a k-mesh of 48 points, with 532 empty bands and a smearing of 0.05 eV.", "The Curie–Weiss temperature is much rougher than an ordering temperature, and can have the wrong sign where couplings compete.", "A coupling's neighbours are the number of such pairs that an atom of its first site has, on average.", "An element's sites are numbered as they come in the structure.", "The remaining notes are on the crystal's structure and ground state.", "r²SCAN can choose the wrong magnetic order, or give one to a crystal that really has none."], "caution": "The crystal's structure or ground state is in some doubt; see the notes after the results.", "structure": {"cell": {"a": 9.666, "c": 13.062}, "sites": [["Sr", "9d", 0.6443, 0, 0], ["Sr", "9e", 0.3187, 0, 0.5], ["Rh", "3a", 0, 0, 0], ["Rh", "6c", 0, 0, 0.2083], ["Rh", "6c", 0, 0, 0.4029], ["O", "9e", 0.8361, 0, 0.5], ["O", "18f", 0.0177, 0.1744, 0.6917], ["O", "18f", 0.043, 0.872, 0.1073]], "relaxed_in": "r²SCAN", "starting_structure": "a calculated one from the Materials Project"}, "values": {"neel_temperature_K": null, "mean_field_temperature_K": 193, "curie_weiss_temperature_K": 37, "model_keeps_the_order": null, "magnon_bandwidth_meV": null, "mean_spins_with_what_they_induce_μB": {"Rh1": 0.94, "Rh2": 0.33}, "chief_couplings": [{"pair": "Rh1–Rh2", "distance_Å": 2.72, "neighbours": 2, "spins": "parallel", "J_meV": 14.9}, {"pair": "Rh1–Rh2", "distance_Å": 10.34, "neighbours": 2, "spins": "opposed", "J_meV": 1.8}, {"pair": "Rh1–Rh1", "distance_Å": 7.08, "neighbours": 2, "spins": "opposed", "J_meV": -0.33}, {"pair": "Rh1–Rh1", "distance_Å": 7.08, "neighbours": 4, "spins": "parallel", "J_meV": 0.12}, {"pair": "Rh2–Rh2", "distance_Å": 7.62, "neighbours": 1, "spins": "opposed", "J_meV": -42.8}]}, "ground_state": {"method": "r²SCAN", "program": "dft", "energy_above_hull_meV_per_atom": 0, "magnetic_order": "antiferromagnetic"}, "notes_on_the_results": {"notes": ["In this calculation it is an insulator. That is judged on a k-mesh, between whose points so narrow a gap may close. The moments on Rh3 (0.19 μB) and O3 (0.10 μB) count as induced, and not as spins.", "All of one atom's couplings add up to: Rh1 +29.1, Rh2 +55.8 meV. In such a sum each counts as positive where it favours this order. The model fades them out between 7 and 14 Å, and each sum is of the faded ones, though the chief couplings are given whole. Pairs that the crystal's symmetry relates have different couplings in this order, which no Heisenberg model on a rigid lattice would give. The couplings are therefore averaged for all but the magnons, and then add up to: Rh1 +27.8, Rh2 +55.8 meV. In the model, parallel spins lie 27 meV per spin above this order, with the structure held.", "Cooled in UppASD, the model ends in a collinear state that may be only another domain of the calculated order, 0.08 meV per spin below this order. That gain is 0.4% of the cooled state's energy. In that state the Rh1–Rh2 pairs at 5.81 Å that are parallel in this order have a mean cosine of −1.00, and the Rh2–Rh2 pairs at 7.08 Å that are parallel in this order have a mean cosine of −1.00.", "In a classical Monte Carlo (UppASD) the cooled state orders at 12 K, against 193 K in mean field. Since that state may not be the calculated order, only the mean-field figure, which is nearly the same for both, is given as a value. Its couplings of over a twentieth of the strongest join the spins only into chains. The Monte Carlo's figure then rests on what little holds the order together, and on the shape of the sample that was simulated, so it isn't given as a value. Whether and where the real crystal orders would also depend on quantum fluctuations and on the anisotropy, which is left out.", "With the same couplings, quantum spins that all had one S would have mean-field and Curie–Weiss temperatures (S + 1)/S times as large as these classical ones. But the model's moments differ in size, and if the real spins do too, no such factor holds.", "The remaining notes are on the crystal's structure and ground state.", "In its magnetic order, a distortion shifts atoms by up to 0.04 Å, which is averaged out in the structure that is given.", "Without a U, the gap in r²SCAN of a compound with moments on an open d shell can be several times too narrow.", "The ground state leaves out spin–orbit coupling, which is strong on Rh, and can change or remove the moments, and with them the order and any gap."]}, "run_times": {"this_property": ["r²SCAN single point (52 atoms, 24 k-points, spin-polarised, light settings): 26 s on 16 vCPUs (AMD EPYC).", "r²SCAN single point with exchange couplings (52 atoms, 48 k-points, spin-polarised): 25 min on 32 vCPUs (AMD EPYC).", "UppASD, classical Heisenberg Monte Carlo temperature scan with the model's ground state and spin waves (6 spins and 258 couplings per cell, supercells of some thousands of spins): 46 s on 16 vCPUs (AMD EPYC).", "Together these used 14 vCPU-hours."]}}